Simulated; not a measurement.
{"formula": "YPtAu2", "space_group": "I4/mmm", "property": "orbital make-up of the electronic states", "method": {"name": "r²SCAN, with Löwdin's projections of the states", "program": "our DFT code", "known_error": "In our tests on 61 crystals, our DFT code and VASP agreed within 0.05 eV on a centre and 1 point on a share nine times in ten, but another choice of orbitals often changes a share by 10 to 60% of itself, and typically moves a centre by 0.1 eV, or by 0.3 for an early metal's d and 0.7 for a metal's p."}, "notes": ["Our DFT code projects the states on free atoms' orbitals, made orthogonal by Löwdin's method, and our own script averages over energy, so counts and shares are approximate.", "A shell's centre is the mean energy of the middle 80% of its filled states, over all its element's atoms, and its marks are the means around their 10% and 90% points. Its count includes its share of the bonds, so a formally empty shell has one too.", "Energies are from the Fermi level, and states are counted down to −12 eV, or −17 for Y 4d. A shell may have gaps between its marks, so its centre is a mean and needn't be a level. Weight in a distant band can pull a mark far out, and the centre too.", "Densities of states are of both spins, and are converged to about 5%, except beside narrow peaks and in dips. Those at the Fermi level are averaged over about 0.1 eV, so beside a steep edge they take in its tail.", "The d shell of Y is wide enough to take in part of the neighbours' states, so its weight in the filled states and at the Fermi level can be too high.", "These states are calculated without spin–orbit coupling, which would split Au 5d and Pt 5d."], "caution": "Some of these results are doubtful; see the notes after them.", "structure": {"cell": {"a": 4.113, "c": 8.874}, "sites": [["Y", "2a", 0, 0, 0], ["Pt", "2b", 0, 0, 0.5], ["Au", "4d", 0, 0.5, 0.25]], "relaxed_in": "r²SCAN", "starting_structure": "a calculated one from the Alexandria database"}, "values": {"filled_shells": {"Y 4d": {"electrons_per_atom": 2.2, "centre_eV": -3.59, "lower_mark_eV": -6.3, "upper_mark_eV": -0.7}, "Pt 5d": {"electrons_per_atom": 9.1, "centre_eV": -3.14, "lower_mark_eV": -5.4, "upper_mark_eV": -1.9}, "Au 5d": {"electrons_per_atom": 9.6, "centre_eV": -4.88, "lower_mark_eV": -6.2, "upper_mark_eV": -2.9}}, "states_at_the_fermi_level_per_eV_per_atom": 0.35, "mean_states_per_eV_per_atom_in_ranges_from_the_fermi_level": {"−1.5 to 0 eV": 0.27, "−0.3 to 0 eV": 0.33, "0 to 0.3 eV": 0.36, "0 to 1.5 eV": 0.39}, "shares_at_the_fermi_level_percent": {"Y 4d": 27, "Au 5d": 14, "Pt 5d": 12, "the rest": 46}, "states_at_the_fermi_level_per_eV_per_atom_of_its_element": {"Y 4d": 0.38, "Pt 5d": 0.16, "Au 5d": 0.1}}, "ground_state": {"method": "r²SCAN", "program": "our DFT code", "energy_above_hull_meV_per_atom": 48, "magnetic_order": "none"}, "notes_on_the_results": {"notes": ["Within 1.5 eV of the Fermi level the density of states, per eV and atom and averaged over about 0.1 eV, is highest (0.47) at the upper end of that range. Within 1.5 eV of the Fermi level it is lowest (0.23) at −1.00 eV.", "The rest of the states lies in shells that aren't named, such as most elements' outer s, or in no orbital, as between the atoms. At the Fermi level it is so large that the named shells are a poor description. Most metals' empty p shells aren't projected on, so their neighbours' counts and shares take in part of that weight."]}, "run_times": {"this_property": ["Our DFT code, r²SCAN single point with density of states (4 atoms, 10×10×10 k-mesh, 18×18×18 k-mesh for the density of states): 30 s on 4 vCPUs (AMD EPYC)."]}}